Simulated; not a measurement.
{"formula": "Fe2Pt3Al", "space_group": "Cmmm", "property": "magnetic moments under pressure", "method": {"name": "r²SCAN, from cells of slightly less and more volume with the shape and atoms relaxed, at 0 K", "program": "dft", "known_error": "In our tests of r²SCAN on three strongly magnetic metals, the net moment's fall with pressure was within 12% of the measured one in two of them, but three times too small in YFe₂, and in 29 crystals whose d ln m/d ln V was 1 or more, another meta-GGA found no magnetic order in half, and typically differed by a factor of two in the rest."}, "notes": ["The values leave out spin–orbit coupling.", "The remaining notes are on the crystal's structure and ground state.", "r²SCAN puts the magnetic metals Cr, Fe and Co too low in energy beside many of their compounds, so one that has been made can seem unstable, most of all where that element is among its competing phases.", "r²SCAN can give a metal moments that are too large, or that the real one lacks, and can choose the wrong order."], "values": {"log_moment_slope_with_log_volume": 0.31, "hydrostatic_bulk_modulus_GPa": 213}, "structure": {"cell": {"a": 3.93, "b": 11.83, "c": 7.255}, "sites": [["Fe", "2a", 0, 0, 0], ["Fe", "2d", 0, 0, 0.5], ["Fe", "4i", 0, 0.3319, 0], ["Pt", "4l", 0, 0.5, 0.2522], ["Pt", "8n", 0, 0.1665, 0.2607], ["Al", "4j", 0, 0.3368, 0.5]], "relaxed_in": "r²SCAN", "starting_structure": "a calculated one from the Alexandria database"}, "ground_state": {"method": "r²SCAN", "program": "dft", "energy_above_hull_meV_per_atom": 15, "magnetic_order": "ferromagnetic"}, "notes_on_the_results": {"notes": ["With 2% less and more volume (steps of 0.02 in ln V), and the shape and atoms relaxed, in the same magnetic order, the pressure changes by +4.46 and −4.04 GPa, which is a bulk modulus of 213 GPa. Each 1% of volume changes a by 0.31%, b by 0.33% and c by 0.36%.", "The integral of the spin density's size, which is 1.31 μB per atom, changes by −0.63% when squeezed and by +0.60% when stretched, so d ln m/d ln V is 0.31. The net moment changes by −0.033 and +0.031 μB per formula unit."]}, "run_times": {"this_property": ["r²SCAN relaxation in a fixed cell, 6 runs (12 atoms, 540 k-points, spin-polarised): from 31 s (1 step) to 82 s (2 steps) on 16 vCPUs (Intel Xeon), summing to 6.2 min."]}}